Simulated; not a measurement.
{"title": "Dissociative adsorption, on Mo(110), with half a layer of O in threefold hollows (2×1): TiCl₄ dissociates at its bond to Cl", "sort": "dissociative adsorption", "process": "Steps of this sort occur in chemical vapour and atomic layer deposition. These molecules and this surface are one of many combinations that were calculated for comparison, and need not be a working process.", "equation": "TiCl₄ → TiCl₃* + Cl*", "notation": "A star marks what is bound to the surface.", "surface": "Mo(110), with half a layer of O in threefold hollows (2×1)", "molecules": ["TiCl₄, titanium tetrachloride"], "series": [{"series": "on several surfaces: TiCl₄ dissociates at its bond to Cl", "what_changes": "the surface", "here": "Mo(110), with half a layer of O in threefold hollows (2×1)"}, {"series": "on Mo(110), with half a layer of O in threefold hollows (2×1): MCl₄ dissociates at its bond to Cl", "what_changes": "the central atom M", "here": "Ti"}, {"series": "on Mo(110), with half a layer of O in threefold hollows (2×1): TiL₄ dissociates at its bond to L", "what_changes": "the ligand L", "here": "Cl"}], "method": {"slab": "The slab was cut from the bulk crystal, with 4 atomic layers. The lowest 2 are held at the bulk's places. The cell has r²SCAN+rVV10's own lattice constants. The pattern of O is borrowed from W(110). For this record DFT relaxed all but the 32 held atoms of the slab's 72 (Mo₆₄O₈), in a periodic cell of 10.89 by 10.89 Å at 109° (1.12 nm²) that is 27.5 Å high.", "dft": "Plane-wave PAW DFT in our DFT code, with a cutoff of 540 eV (around which the plane waves fade out), a 3×3 mesh of k-points centred on Γ, Gaussian smearing of 0.2 eV and a dipole correction. Each gas is one molecule in a box, at the same cutoff. Structures were converged on r²SCAN+rVV10's own forces, to 0.03 eV/Å unless a doubt says otherwise, by our optimiser, in which a learned potential only chooses the next point. Each energy is then a single point with a search for lower electronic states, magnetic ones included. The values in rev-vdW-DF2 and RPBE are such single points on r²SCAN+rVV10's structures, and not those methods' own minima or saddles. RPBE has no dispersion term, so can put a state that dispersion binds, as it does a large adsorbed molecule, far too high.", "search": "Paths were searched with the potential PET-MAD (PET-MAD-S 1.6, learned from r²SCAN without spin), with D3(BJ) added. From 18 choices of reacting atoms it relaxed 196 poses with the bonds half made, tried to climb from 33 of them to saddles, and drove the bonds from 20 other starts, and found 29 paths, repeats included. The choices were of these sorts: with the molecule's Ti brought to an O atom bonded to three Mo, and its Cl to a Mo atom bonded to ten Mo and one O; with the molecule's Ti brought to an O atom bonded to three Mo, and its Cl to a Mo atom bonded to ten Mo and two O; over one Mo atom; with the molecule's Ti brought to a Mo atom bonded to ten Mo and one O, and its Cl to a Mo atom bonded to ten Mo and one O; with the molecule's Ti brought to a Mo atom bonded to ten Mo and two O, and its Cl to a Mo atom bonded to ten Mo and one O; with the molecule's Ti brought to a Mo atom bonded to ten Mo and one O, and its Cl to a Mo atom bonded to ten Mo and two O; with only the ligand brought to a Mo atom bonded to ten Mo and one O. A second learned potential made 146 further searches for saddles and relaxed 200 poses of the adsorbed gas. The path that is given began as the second potential's proposal. 11 of the lowest paths were then tried in DFT. The record gives one that runs downhill from the gas if there is one, and otherwise the lowest, preferring those without side reactions. Each saddle has a negative curvature in DFT, and was followed down on both sides. A lower path, or another reaction altogether, may exist. Any barrier between the gas and the path's start wasn't searched for in DFT.", "zero_point_terms": "They are harmonic, from the vibrations of 6 atoms at and around the reacting bonds, with all the others held. Each is for r²SCAN+rVV10's own states, and needn't suit a method whose value is between others.", "warnings": "The optimiser's points go through the program's interface for dynamics, which can warn of a trajectory's energy whenever the search jumps to an unrelated structure. A real change of electronic state at a given structure shows against its single point, and is then listed as a doubt."}, "known_errors": ["This sort of step missed our check against measurements. Against 10 barriers from the gas to the dissociation of H₂, CH₄ and NH₃ on elemental metals, derived from experiments, r²SCAN+rVV10 was off by 0.34 eV on average (55% of their mean size), and too low in 9. Of 24 differences over 0.3 eV between those cases, r²SCAN+rVV10 had the right sign in 24, and was off by 0.26 eV (35%) on average. Most of the references are for a rigid face, where ours relaxes. That of H₂ on Ru is on the way in from the gas, where ours is a later saddle. No precursor was checked.", "In 97 random steps of this kind, searched with one potential, a second search with twice the tries found a path more than 0.1 eV lower, or one with no barrier, in 16, where barriers averaged 0.9 eV. Three slower ones hadn't ended, and neither search can find a mechanism that wasn't among its routes.", "On our structures, mostly of non-metals, VASP's single points repeated 133 of r²SCAN+rVV10's barriers to 0.008 eV on average (1% of their mean size), and 159 reaction energies to 0.012 eV (1%). A finer k-mesh moved such values by under 0.01 eV on average (under 1%), and by 0.17 eV at most.", "Energies are electronic ones, extrapolated to no smearing, with no zero-point, thermal or entropy terms and no spin–orbit coupling. They hold for this slab and coverage, and the slab's size wasn't varied for this case."], "doubts": ["Some of these results are doubtful; see the notes after them."], "reacting_bonds": {"site_and_mechanism": "with only the ligand brought to a Mo atom bonded to ten Mo and one O", "bonds_to_break": ["Ti73–Cl75"], "pairs_that_the_search_drew_together": ["Cl75–Mo49"]}, "outcome": "One saddle was found on the path.", "values": [{"quantity": "barrier, for a later part of the step", "definition": "The energy of the saddle less that of the path's start.", "eV": {"r²SCAN+rVV10": 0.02, "rev-vdW-DF2": 0.0, "RPBE": 0.02}, "agreement": "The slab's 2 methods with dispersion span 0.02 eV.", "zero_point_term_to_add_eV": {"r²SCAN+rVV10": 0.0}}, {"quantity": "saddle's energy from the gas, for a later part of the step", "definition": "The energy of the saddle less that of the reactants apart. It's negative where the saddle lies below the gas's level.", "eV": {"r²SCAN+rVV10": -2.09, "rev-vdW-DF2": -1.74, "RPBE": 0.04}, "agreement": "The slab's 2 methods with dispersion agree on the sign, and span 0.35 eV, or 17% of r²SCAN+rVV10's value. RPBE, without dispersion, has the opposite sign to r²SCAN+rVV10.", "zero_point_term_to_add_eV": {"r²SCAN+rVV10": 0.01}}, {"quantity": "reverse barrier, for a part of the step", "definition": "The energy of the saddle less that of the path's end.", "eV": {"r²SCAN+rVV10": 0.44, "rev-vdW-DF2": 0.4, "RPBE": 0.18}, "agreement": "The slab's 2 methods with dispersion span 0.04 eV, or 9% of r²SCAN+rVV10's value.", "zero_point_term_to_add_eV": {"r²SCAN+rVV10": -0.01}}, {"quantity": "reaction energy", "definition": "The energy of the path's end less that of the reactants apart. It's negative where the step releases energy. The product is the minimum in which this path ends, and may not be the lowest.", "eV": {"r²SCAN+rVV10": -2.53, "rev-vdW-DF2": -2.14, "RPBE": -0.14}, "agreement": "The slab's 2 methods with dispersion agree on the sign, and span 0.39 eV, or 15% of r²SCAN+rVV10's value. RPBE, without dispersion, has the same sign as r²SCAN+rVV10.", "zero_point_term_to_add_eV": {"r²SCAN+rVV10": 0.02}}, {"quantity": "reaction energy to the lowest product found", "definition": "The same equation's energy, to the lowest product of a separate search over sites and conformers, which a learned potential proposed and DFT relaxed. No path to that product was calculated. This case's series take this value. Its route or site, before it relaxed: with only the ligand brought to a Mo atom bonded to ten Mo and one O. In it Ti73 is bonded to O66, O67, Cl76, Cl74, Cl77, Mo51, Mo55 and Mo50; Cl75 is bonded to Mo52, Mo49 and Mo64.", "eV": {"r²SCAN+rVV10": -3.11, "rev-vdW-DF2": -2.66, "RPBE": -0.64}, "agreement": "The slab's 2 methods with dispersion agree on the sign, and span 0.45 eV, or 14% of r²SCAN+rVV10's value. RPBE, without dispersion, has the same sign as r²SCAN+rVV10."}], "rate_constants": {"about": "log₁₀ of rates in s⁻¹ over one saddle at one site, by harmonic transition-state theory. Each takes its method's energies, and r²SCAN+rVV10's quantum vibrations of the atoms that the zero-point terms cover, with those under 50 cm⁻¹ raised to that. The spread is that of the methods with dispersion. It isn't the whole error, since tunnelling, other paths, anharmonic motion and the other atoms' entropy are left out. None is given where a barrier is too low for the theory, or from a molecule that the method binds by under 3kT. They haven't been checked against measurements, and aren't rates of growth or etching.", "tables": [{"of": "Backwards from the path's end over the saddle. That saddle is only a later part's, and an earlier one may lie higher.", "rates": [{"celsius": 100, "log10_per_second": {"r²SCAN+rVV10": 6.8, "rev-vdW-DF2": 7.3, "RPBE": 10.4}, "spread_in_decades": 0.5}, {"celsius": 200, "log10_per_second": {"r²SCAN+rVV10": 8.1, "rev-vdW-DF2": 8.5, "RPBE": 10.9}, "spread_in_decades": 0.4}, {"celsius": 300, "log10_per_second": {"r²SCAN+rVV10": 8.9, "rev-vdW-DF2": 9.2, "RPBE": 11.2}, "spread_in_decades": 0.3}, {"celsius": 400, "log10_per_second": {"r²SCAN+rVV10": 9.5, "rev-vdW-DF2": 9.8, "RPBE": 11.5}, "spread_in_decades": 0.3}]}]}, "notes": ["In the potential, 9 of the 29 paths that were found reached the product with no saddle."], "states": {"about": "All of these are r²SCAN+rVV10's, unless a key names another method. An atom's number is its place in the cell, and a bonded neighbour is any atom within about 1.3 times the sum of the covalent radii, which at a saddle can be a mere contact. Energies count from the surface before the step, with any arriving gas far away. An imaginary wavenumber is from DFT's curvature along a direction that the optimiser's model gave, so its size is a lower limit. Where a molecule has no bound empty level, its LUMO is a state of its box. A d band's centre is taken from 10 eV below the Fermi level to 5 eV above. The dipole is the whole cell's, and is positive where its positive end is on top.", "in_order": [{"state": "the surface before the step", "is": "a minimum", "bonded_neighbours_Å": {"Mo49": "O65 2.02, 10 Mo at 2.60 to 3.18"}, "bader_charges_e": {"Mo49": 0.37}, "work_function_eV": 5.17, "d_band_centres_from_the_fermi_level_eV": {"Mo49": -0.53}, "dipole_e_Å": -0.25}, {"state": "the arriving gas", "is": "a molecule of TiCl₄", "lengths_Å": {"Ti73–Cl75": 2.17}, "bonded_neighbours_Å": {"Ti73": "Cl77 2.17, Cl74 2.17, Cl75 2.17, Cl76 2.17", "Cl75": "Ti73 2.17"}, "bader_charges_e": {"Ti73": 2.03, "Cl75": -0.51}, "homo_lumo_gap_eV": {"r²SCAN+rVV10": 4.07}}, {"state": "the path's start", "is": "a minimum", "energy_eV": -2.1, "lengths_Å": {"Ti73–Cl75": 2.68, "Cl75–Mo49": 2.63}, "bonded_neighbours_Å": {"Mo49": "O65 2.18, 10 Mo at 2.56 to 3.23, Cl75 2.63", "Ti73": "O68 2.02, O65 2.07, Cl74 2.21, Cl76 2.21, Cl77 2.37, Cl75 2.68, Mo53 2.99", "Cl75": "Mo52 2.60, Mo49 2.63, Mo64 2.87, Ti73 2.68"}, "bader_charges_e": {"Mo49": 0.39, "Ti73": 2.09, "Cl75": -0.6, "sum over the atoms from the gas": -0.14}, "work_function_eV": 5.55, "dipole_e_Å": -0.48, "other_bonds_since_the_reactants": "Mo52–Cl75, Mo53–Ti73, Mo57–Cl77, Mo64–Cl75, O65–Ti73 and O68–Ti73 formed"}, {"state": "the saddle", "is": "a saddle", "energy_eV": -2.09, "lengths_Å": {"Ti73–Cl75": 3.09, "Cl75–Mo49": 2.64}, "imaginary_wavenumber_per_cm": 25, "bonded_neighbours_Å": {"Mo49": "O65 2.18, 10 Mo at 2.57 to 3.25, Cl75 2.64", "Ti73": "O68 1.99, O65 2.08, Cl74 2.21, Cl76 2.21, Cl77 2.34, Mo53 2.90", "Cl75": "Mo52 2.52, Mo49 2.64, Mo64 2.65"}, "bader_charges_e": {"Mo49": 0.4, "Ti73": 2.06, "Cl75": -0.58, "sum over the atoms from the gas": -0.17}, "work_function_eV": 5.56, "dipole_e_Å": -0.49, "other_bonds_since_the_reactants": "Mo52–Cl75, Mo53–Ti73, Mo57–Cl77, Mo64–Cl75, O65–Ti73 and O68–Ti73 formed"}, {"state": "the path's end", "is": "a minimum", "energy_eV": -2.53, "lengths_Å": {"Ti73–Cl75": 3.6, "Cl75–Mo49": 2.65}, "bonded_neighbours_Å": {"Mo49": "O65 2.11, 10 Mo at 2.59 to 3.28, Cl75 2.65", "Ti73": "O68 1.93, O65 1.98, Cl74 2.21, Cl76 2.30, Cl77 2.58, Mo53 2.62", "Cl75": "Mo52 2.48, Mo64 2.55, Mo49 2.65"}, "bader_charges_e": {"Mo49": 0.43, "Ti73": 2.0, "Cl75": -0.56, "sum over the atoms from the gas": -0.28}, "work_function_eV": 5.32, "dipole_e_Å": -0.34, "other_bonds_since_the_reactants": "Mo52–Cl75, Mo53–Ti73, Mo54–Cl77, Mo57–Cl76, Mo58–Cl77, Mo64–Cl75, O65–Ti73 and O68–Ti73 formed"}]}, "structures": {"about": "Positions in Å of the reacting groups and the atoms that hold them, with the vacuum along +z. The slab is periodic in its plane, so two bonded atoms may be printed a cell apart. The minima and saddles are r²SCAN+rVV10's.", "the path's start": "Mo49 3.45 5.20 12.67; Mo52 4.42 2.59 12.71; Mo53 6.37 5.12 12.57; Mo54 5.45 7.67 12.67; Mo57 8.96 5.19 12.73; Mo58 8.06 7.81 12.61; Mo64 1.79 2.52 12.67; O65 5.07 5.98 13.91; O68 5.96 3.54 13.88; Ti73 5.69 4.77 15.46; Cl74 4.72 6.17 16.87; Cl75 3.33 3.68 14.81; Cl76 6.18 3.11 16.84; Cl77 7.88 5.62 15.14", "the saddle": "Mo49 3.46 5.21 12.68; Mo52 4.44 2.58 12.70; Mo53 6.35 5.10 12.55; Mo54 5.45 7.66 12.67; Mo57 8.96 5.21 12.75; Mo58 8.05 7.80 12.63; Mo64 1.80 2.54 12.70; O65 5.09 5.98 13.91; O68 5.94 3.54 13.90; Ti73 5.95 4.83 15.41; Cl74 4.68 5.90 16.87; Cl75 3.24 3.51 14.70; Cl76 6.76 3.23 16.72; Cl77 7.94 6.02 15.11", "the path's end": "Mo49 3.45 5.18 12.67; Mo52 4.46 2.61 12.68; Mo53 6.29 5.08 12.51; Mo54 5.52 7.73 12.75; Mo57 8.92 5.18 12.78; Mo58 8.10 7.75 12.70; Mo64 1.81 2.55 12.70; O65 5.00 5.95 13.89; O68 6.07 3.60 14.02; Ti73 6.33 5.16 15.12; Cl74 5.25 5.00 17.04; Cl75 3.20 3.44 14.64; Cl76 8.57 4.69 15.39; Cl77 6.94 7.66 15.01"}, "notes_on_the_results": {"doubts": ["At the path's start Ti73–Cl75 parted already. No saddle was located for that, and one may lie higher."]}, "run_times": ["search for the step's paths with the learned potential PET-MAD and D3(BJ) (77 atoms): 1,302 s on 16 vCPUs (AMD EPYC).", "first guesses at the step's saddles with the learned potential PET-MAD and D3(BJ) (77 atoms): 182 s on 16 vCPUs (AMD EPYC).", "searches for saddles and their ends with a learned potential, and not DFT, 3 runs (77 atoms): 11 to 56 s each on one shared H100.", "turning groups about their bonds, with no energies: 1 s on 4 vCPUs (AMD EPYC).", "relaxations with a learned potential, and not DFT, 2 runs (77 atoms): 37 to 44 s each on one shared H100.", "checks of the proposed structures with the learned potential PET-MAD and D3(BJ), 2 runs (77 atoms): 17 to 67 s each on 8 vCPUs (AMD EPYC, Intel Xeon).", "r²SCAN+rVV10 relaxation in our DFT code, with the learned potential PET-MAD choosing the steps, 7 runs (72 to 77 atoms): 144 to 864 s each on 16 vCPUs (AMD EPYC, AMD EPYC 9755, Intel Xeon).", "r²SCAN+rVV10 single point in our DFT code, with a search for lower electronic states, 10 runs (72 to 77 atoms): 636 to 2,518 s each on 16 vCPUs (AMD EPYC, AMD EPYC 9755, Intel Xeon, Intel Xeon 6975P-C, Intel Xeon Platinum 8488C).", "r²SCAN+rVV10 relaxation of a molecule in our DFT code, with the learned potential PET-MAD choosing the steps (5 atoms): 19 s on 8 vCPUs (AMD EPYC).", "r²SCAN+rVV10 single point of a molecule in our DFT code, with a search for lower electronic states (5 atoms): 27 s on 8 vCPUs (AMD EPYC).", "r²SCAN+rVV10 search for saddles and their ends in our DFT code, with the learned potential PET-MAD choosing the steps (77 atoms): 9,190 s on 16 vCPUs (AMD EPYC).", "search for the lowest product with the learned potential PET-MAD and D3(BJ) (77 atoms): 172 s on 16 vCPUs (Intel Xeon).", "rev-vdW-DF2 single point in our DFT code, with a search for lower electronic states, 2 runs (72 to 77 atoms): 294 to 458 s each on 16 vCPUs (AMD EPYC).", "RPBE single point in our DFT code, with a search for lower electronic states, 2 runs (72 to 77 atoms): 359 to 499 s each on 16 vCPUs (AMD EPYC, Intel Xeon).", "rev-vdW-DF2 single point of a molecule in our DFT code, with a search for lower electronic states (5 atoms): 17 s on 8 vCPUs (AMD EPYC).", "RPBE single point of a molecule in our DFT code, with a search for lower electronic states (5 atoms): 7 s on 8 vCPUs (AMD EPYC).", "rev-vdW-DF2 single points on 3 structures in our DFT code, with a search for lower electronic states (77 atoms): 986 s on 16 vCPUs (AMD EPYC).", "RPBE single points on 3 structures in our DFT code, with a search for lower electronic states (77 atoms): 3,841 s on 16 vCPUs (Intel Xeon).", "r²SCAN+rVV10 force constants by finite differences in our DFT code, 4 runs (72 to 77 atoms): 242 to 2,811 s each on 16 vCPUs (AMD EPYC, Intel Xeon, Intel Xeon 6975P-C).", "r²SCAN+rVV10 force constants by finite differences in our DFT code (5 atoms): 121 s on 8 vCPUs (AMD EPYC)."]}